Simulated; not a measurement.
{"formula": "AgCrMo2O8", "space_group": "P-3m1", "property": "orbital make-up of the electronic states", "method": {"name": "r²SCAN+U (U = 1 eV on Cr and 2.7 eV on Mo), with Löwdin's projections of the states", "program": "our DFT code", "known_error": "In our tests on eleven compounds of Cr to Ni, VASP's U, which acts on other orbitals than our DFT code's, gave the d states 1 to 9 points more of the valence edge, in one made the lowest empty state another band's, and moved the d states' centre up by up to 0.4 eV and the anion's p down by up to 0.6 in the five where those were compared, while another choice of orbitals often changes a share by 10 to 60% of itself."}, "notes": ["Our DFT code projects the states on free atoms' orbitals, made orthogonal by Löwdin's method, and our own script averages over energy, so counts and shares are approximate.", "A shell's centre is the mean energy of the middle 80% of its filled states, over all its element's atoms, and its marks are the means around their 10% and 90% points. Its count includes its share of the bonds, so a formally empty shell has one too.", "What a shell has below the lowest energy that is counted, as in the 2s bands of N, O and F, is left out, so its count can be short.", "Energies are from the valence-band top, and states are counted down to −12 eV. A shell may have gaps between its marks, so its centre is a mean and needn't be a level. Weight in a distant band can pull a mark far out, and the centre too.", "The U lowers the filled states of the shell that it acts on and raises the empty ones, so these figures depend on its size.", "The shares of the highest filled and the lowest empty state are means over any states that are degenerate with them. Those within 0.3 eV can differ, since a flatter band nearby can outweigh that state.", "The rest of the states lies in shells that aren't named, such as most elements' outer s, or in no orbital, as between the atoms. Most metals' empty p shells aren't projected on, so their neighbours' counts and shares take in part of that weight.", "The remaining notes are on the crystal's structure and ground state.", "In our tests on oxides, the gap in r²SCAN with a U missed measured ones by 0.5 eV on average, and was about as often too wide as too narrow.", "r²SCAN+U can choose the wrong magnetic order, or give one to a crystal that really has none."], "structure": {"cell": {"a": 5.656, "c": 6.336}, "sites": [["Ag", "1a", 0, 0, 0], ["Cr", "1b", 0, 0, 0.5], ["Mo", "2d", "1/3", "2/3", 0.2264], ["O", "2d", "1/3", "2/3", 0.9555], ["O", "6i", 0.1604, 0.8396, 0.3151]], "relaxed_in": "r²SCAN+U (U = 1 eV on Cr and 2.7 eV on Mo)", "starting_structure": "a calculated one from the Alexandria database"}, "values": {"filled_shells": {"Ag 4d": {"electrons_per_atom": 9.9, "centre_eV": -1.19, "lower_mark_eV": -2.9, "upper_mark_eV": -0.3}, "Cr 3d": {"electrons_per_atom": 4.0, "centre_eV": -2.51, "lower_mark_eV": -5.4, "upper_mark_eV": -0.3}, "Mo 4d": {"electrons_per_atom": 3.4, "centre_eV": -4.71, "lower_mark_eV": -5.7, "upper_mark_eV": -2.8}, "O 2p": {"electrons_per_atom": 4.8, "centre_eV": -3.2, "lower_mark_eV": -5.4, "upper_mark_eV": -1.1}}, "shares_within_0.3_eV_of_the_valence_band_top_percent": {"Ag 4d": 39, "O 2p": 36, "Cr 3d": 19, "Mo 4d": 3, "the rest": 3}, "shares_within_0.3_eV_of_the_conduction_band_bottom_percent": {"Cr 3d": 38, "Mo 4d": 34, "O 2p": 16, "the rest": 11}, "shares_of_the_highest_filled_state_percent": {"O 2p": 38, "Ag 4d": 28, "Cr 3d": 28, "Mo 4d": 2, "the rest": 3}, "shares_of_the_lowest_empty_state_percent": {"Mo 4d": 39, "Cr 3d": 38, "O 2p": 14, "the rest": 8}}, "ground_state": {"method": "r²SCAN+U", "program": "our DFT code", "energy_above_hull_meV_per_atom": 27, "magnetic_order": "antiferromagnetic"}, "run_times": {"this_property": ["Our DFT code, r²SCAN+U single point with density of states (24 atoms, 60 k-points, 540-point k-mesh for the density of states, spin-polarised): 95 s on 16 vCPUs (AMD EPYC)."]}}